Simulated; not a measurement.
{"formula": "Ba3Zr2S7", "space_group": "P4_2/mnm", "property": "relaxed structure and ground state", "method": {"name": "vdW-DF3-opt2", "program": "VASP 6.6.1", "in_general": "The crystal is relaxed with density functional theory in VASP, a plane-wave PAW code, using vdW-DF3-opt2, a nonlocal van der Waals functional, with spin. DFT starts from a learned potential's guess (PET-MAD or PET-OMat) where that lies near the starting structure, and from the starting structure too where the guess goes far. A few collinear magnetic orders are tried wherever a moment survives, and the relaxation keeps the starting symmetry unless such an order lowers it. All this is at 0 K, for perfectly ordered crystals, without zero-point energy, spin–orbit coupling or a Hubbard U. VASP gives the energies, forces and stresses, and our own optimiser moves the atoms and the cell, with the stress corrected for the finite cutoff."}, "values": {"volume_Å3_per_atom": 26.35, "density_g_per_cm3": 4.3, "formation_energy_eV_per_atom": -2.022, "band_gap_eV": 0.78, "least_direct_gap_eV": 0.91, "magnetic_order": "none"}, "structure": {"cell": {"a": 7.081, "c": 25.223}, "sites": [["Ba", "4f", 0.2454, 0.2454, 0], ["Ba", "8j", 0.2637, 0.2637, 0.1809], ["Zr", "8j", 0.2507, 0.2507, 0.4001], ["S", "4e", 0, 0, 0.112], ["S", "4e", 0, 0, 0.4185], ["S", "4g", 0.2056, 0.7944, 0], ["S", "8h", 0, 0.5, 0.0952], ["S", "8j", 0.2151, 0.2151, 0.3014]], "relaxed_in": "vdW-DF3-opt2", "starting_structure": "a measured one from the Crystallography Open Database", "before_relaxation": {"space_group": "P4_2/mnm", "cell": {"a": 7.057, "c": 25.371}, "sites": [["Ba", "4f", 0.2462, 0.2462, 0], ["Ba", "8j", 0.2605, 0.2605, 0.1815], ["Zr", "8j", 0.2503, 0.2503, 0.4002], ["S", "4e", 0, 0, 0.1089], ["S", "4e", 0, 0, 0.4159], ["S", "4g", 0.2141, 0.7859, 0], ["S", "8h", 0, 0.5, 0.0955], ["S", "8j", 0.2218, 0.2218, 0.302]]}}, "measured": ["Measured at 153 K: a = 7.057 Å and c = 25.371 Å (Hung et al., Acta Crystallographica C, 1997; COD 2006288). The relaxed volume is 0.1% larger. In the measured cell, the relaxed fractional coordinates put every atom within 0.09 Å of its measured place."], "notes_on_the_results": {"notes": ["Relaxed Ba₃Zr₂S₇: space group P4_2/mnm, 48 atoms in the primitive cell, 26.35 Å³ per atom, 4.30 g/cm³", "Neighbours: Ba1 has 12 S at 3.21 to 3.90 Å [BaS₁₂ cuboctahedron]. Ba2 has 9 S (7 at 3.08 to 3.45 and 2 at 3.91 Å). Zr has 6 S at 2.51 to 2.56 Å [ZrS₆ octahedron]. S1 and S3 have 2 Zr at 2.52 to 2.56 Å (160 to 166° apart) and 4 Ba (2 at 3.16 to 3.21 and 2 at 3.75 to 3.90 Å). S2 and S4 have 2 Zr at 2.51 to 2.55 Å (159 to 175° apart) and 4 Ba at 3.28 to 3.47 Å. S5 has 1 Zr at 2.52 Å and 5 Ba (1 at 3.08, 2 at 3.23 and 2 at 3.91 Å).", "Formation energy: −2.022 eV per atom, from bcc Ba (space group Im-3m), hcp Zr (space group P6_3/mmc) and orthorhombic S₈ (space group Fddd).", "Magnetism: no moments survive from a start with parallel spins.", "Band gap (vdW-DF3-opt2): 0.78 eV, indirect, from M to Γ. The least direct gap is 0.91 eV, at Γ."]}, "run_times": {"this_calculation": ["The learned potential PET-MAD, first guess at the structure, which DFT may not use (48 atoms): 22 s on 4 vCPUs (AMD EPYC).", "VASP, vdW-DF3-opt2 single point, 3 runs (48 atoms): from 4.8 min (9 k-points, spin-polarised, light settings) to 23 min (64 k-points) on 32 vCPUs (AMD EPYC), summing to 39 min.", "The learned potential PET-OMat, finite-difference Hessian to precondition DFT's relaxation (48 atoms): 10 s on 4 vCPUs (AMD EPYC).", "VASP, vdW-DF3-opt2 relaxation (48 atoms, 16 k-points, 5 steps): 31 min on 32 vCPUs (AMD EPYC).", "VASP, vdW-DF3-opt2 single point with band energies (48 atoms, 18 k-points, bands at 30 k-points): 24 min on 32 vCPUs (AMD EPYC).", "Together these used 50 vCPU-hours."]}}